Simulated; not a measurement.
{"material": "amorphous Sc₀.₆Sn₀.₄O₁.₇ on GaAs", "family": "amorphous insulators on silicon, germanium and other cubic channels", "design": {"channel": "GaAs", "host": "Sc", "guest": "Sn", "share": 0.4, "nitrogen": 0}, "what": "one cell of amorphous Sc₀.₆Sn₀.₄O₁.₇", "formula": "Sc24Sn16O68", "method": "Quenched from the melt with the learned potential PET-MAD, which also gave the vibrations, and relaxed with its cell in r²SCAN (our DFT code). The gap with vibrations is from one snapshot, so its difference from the gap at rest is noisy. A gap is at Γ. It passes over one filled level for every 20 anions, and up to as many empty ones that are spread over fewer than ten atoms. The optical permittivity is from r²SCAN in VASP.", "check_against_measurements": {"summary": "This method failed its check, against internal photoemission from one group on 12 channels and photoemission from seven groups on silicon. Between channels, a change in the insulator's conduction edge over the channel's valence edge was 0.68 eV off (root mean square), where 0.5 was allowed and predicting no change gives 0.70. A change of insulator was 0.69 eV off for electrons, against 0.64, and 0.87 for holes, against 0.92. Without silica, both were about twice as far off as predicting no change. Against internal photoemission, the conduction edges of insulators other than silica lay 0.5 eV too low on silicon, on average, and 0.5 eV too high on germanium. Barriers for holes were 0.7 eV too high on average, and Al₂O₃'s and HfO₂'s on silicon 0.9 to 2.3 eV too high. Nine of the alloy channels weren't compared, SiGe among them. The channel's gap, which the barrier for electrons subtracts, is unchecked, as are the density, the permittivity and the bonds.", "properties": {}}, "caveats": ["By our own rule, a cell is partly crystallised if its cations' strongest Bragg peak is over half a perfect crystal's. Glassy ones have 0.15 to 0.4 of it, and some lie between.", "The hybrid's gaps of these glasses can miss those of real films by about 2 eV either way. Silica's is 9.9 eV against a measured 8.9 (Afanas'ev and Stesmans, 2000)."], "quench_ps": 13.8, "partly_crystallised": false, "density_g_cm3": 4.56, "optical_permittivity_zz": 3.826, "gap_ev": {"r2scan": 2.95, "hse06": 3.97, "dielectric_dependent_pbe0": 4.822, "dielectric_dependent_pbe0_with_vibrations": 4.514}, "cations": {"Sc": {"anions_around": 5.708, "median_bond_angstrom": 2.096}, "Sn": {"anions_around": 5.438, "median_bond_angstrom": 2.043}}, "largest_force_left_ev_angstrom": 0.023, "structure_from_learned_potential": {"lattice_angstrom": [[11.477, 0.0, 0.0], [0.0, 11.477, 0.0], [0.0, 0.0, 11.477]], "sites_fractional": [["O", 0.7272, 0.901, 0.8556], ["O", 0.9438, 0.8869, 0.992], ["Sc", 0.6319, 0.1161, 0.0843], ["O", 0.5028, 0.6833, 0.527], ["O", 0.5472, 0.8039, 0.7402], ["O", 0.5549, 0.4585, 0.6008], ["O", 0.8953, 0.3099, 0.3104], ["O", 0.2403, 0.6696, 0.6319], ["O", 0.6952, 0.8663, 0.5815], ["Sc", 0.0348, 0.4026, 0.3895], ["O", 0.8839, 0.0528, 0.6881], ["Sn", 0.4462, 0.4177, 0.7397], ["O", 0.5286, 0.3438, 0.8728], ["Sn", 0.1615, 0.486, 0.0816], ["O", 0.2785, 0.7097, 0.3669], ["Sn", 0.8616, 0.1385, 0.3234], ["O", 0.3645, 0.8792, 0.2112], ["Sn", 0.7287, 0.3675, 0.3292], ["Sn", 0.7429, 0.8617, 0.4142], ["O", 0.4722, 0.0407, 0.9832], ["O", 0.9489, 0.5007, 0.7547], ["O", 0.212, 0.9773, 0.0305], ["Sn", 0.6293, 0.6036, 0.2155], ["Sc", 0.4552, 0.8897, 0.872], ["Sn", 0.2943, 0.0266, 0.4807], ["Sc", 0.4398, 0.7743, 0.3925], ["O", 0.0942, 0.4276, 0.9189], ["O", 0.4692, 0.0662, 0.4981], ["Sn", 0.3516, 0.0286, 0.1168], ["O", 0.2268, 0.0638, 0.3243], ["Sc", 0.5684, 0.1097, 0.3606], ["Sc", 0.2487, 0.247, 0.2862], ["Sn", 0.9522, 0.1968, 0.6156], ["Sc", 0.2344, 0.7599, 0.2068], ["Sc", 0.1316, 0.535, 0.7381], ["O", 0.1153, 0.4745, 0.5739], ["O", 0.9289, 0.3425, 0.5334], ["O", 0.4569, 0.5726, 0.8153], ["O", 0.088, 0.5629, 0.3596], ["Sc", 0.4102, 0.6278, 0.9857], ["O", 0.8297, 0.6936, 0.9014], ["O", 0.2593, 0.1367, 0.6066], ["Sn", 0.2123, 0.5885, 0.4738], ["Sc", 0.7351, 0.763, 0.727], ["O", 0.1422, 0.9242, 0.514], ["O", 0.5776, 0.0696, 0.718], ["O", 0.3305, 0.7719, 0.8185], ["Sc", 0.9756, 0.9237, 0.5998], ["Sc", 0.0539, 0.9806, 0.0866], ["O", 0.0769, 0.6602, 0.8552], ["Sc", 0.7323, 0.0605, 0.7866], ["O", 0.0963, 0.8624, 0.2141], ["O", 0.3728, 0.9701, 0.7298], ["Sc", 0.2408, 0.8568, 0.6841], ["O", 0.7166, 0.1944, 0.2291], ["O", 0.09, 0.2551, 0.7027], ["O", 0.3224, 0.4353, 0.0095], ["O", 0.0214, 0.1874, 0.9422], ["Sn", 0.6461, 0.5855, 0.5039], ["Sc", 0.4233, 0.6875, 0.6933], ["O", 0.5734, 0.4874, 0.3584], ["O", 0.1545, 0.2845, 0.4293], ["O", 0.4836, 0.7867, 0.011], ["O", 0.4924, 0.7004, 0.2414], ["O", 0.3063, 0.1982, 0.1168], ["O", 0.7768, 0.4746, 0.4645], ["Sc", 0.5309, 0.934, 0.6101], ["Sc", 0.0597, 0.9555, 0.3549], ["O", 0.4183, 0.2881, 0.6222], ["O", 0.7102, 0.6891, 0.3731], ["O", 0.5532, 0.5486, 0.0562], ["O", 0.7056, 0.7413, 0.1391], ["O", 0.8159, 0.4184, 0.9505], ["Sc", 0.4035, 0.1369, 0.7183], ["O", 0.5085, 0.0561, 0.2041], ["Sc", 0.6452, 0.4121, 0.0161], ["Sc", 0.2253, 0.3204, 0.5842], ["O", 0.3299, 0.4571, 0.4885], ["Sc", 0.5503, 0.8595, 0.1675], ["O", 0.6968, 0.9556, 0.1001], ["Sc", 0.994, 0.8064, 0.8369], ["O", 0.7252, 0.4606, 0.1815], ["O", 0.3214, 0.2088, 0.8614], ["O", 0.0919, 0.9103, 0.7427], ["O", 0.4097, 0.2528, 0.3507], ["Sn", 0.9429, 0.5528, 0.9246], ["O", 0.7348, 0.6041, 0.6543], ["O", 0.267, 0.4156, 0.7464], ["Sn", 0.4049, 0.2837, 0.9967], ["O", 0.0036, 0.5641, 0.0852], ["O", 0.7377, 0.0405, 0.3973], ["O", 0.2575, 0.6368, 0.086], ["O", 0.3686, 0.87, 0.5325], ["Sn", 0.8766, 0.2642, 0.9003], ["O", 0.7447, 0.1574, 0.938], ["O", 0.5544, 0.2806, 0.0846], ["Sc", 0.8349, 0.4449, 0.639], ["O", 0.829, 0.276, 0.7321], ["O", 0.9705, 0.0989, 0.4671], ["Sc", 0.1555, 0.2734, 0.8582], ["O", 0.9014, 0.7979, 0.6901], ["O", 0.5767, 0.8912, 0.355], ["O", 0.1524, 0.3765, 0.2139], ["Sn", 0.779, 0.8308, 0.0099], ["O", 0.9168, 0.8701, 0.4286], ["O", 0.9763, 0.0586, 0.2261], ["Sn", 0.4787, 0.3645, 0.4633], ["O", 0.6295, 0.2682, 0.4348]]}, "structure_after_r2scan": {"lattice_angstrom": [[11.338, 0.102, 0.205], [0.102, 11.877, -0.054], [0.205, -0.054, 11.001]], "sites_fractional": [["O", 0.7484, 0.8928, 0.85], ["O", 0.9759, 0.8746, 0.9812], ["Sc", 0.6482, 0.1165, 0.0935], ["O", 0.5019, 0.6946, 0.5415], ["O", 0.4971, 0.8121, 0.7738], ["O", 0.5281, 0.4761, 0.597], ["O", 0.8974, 0.3068, 0.3014], ["O", 0.2411, 0.6298, 0.6071], ["O", 0.7066, 0.8495, 0.5965], ["Sc", 0.0358, 0.3811, 0.3925], ["O", 0.872, 0.0435, 0.6657], ["Sn", 0.4142, 0.4387, 0.7374], ["O", 0.5152, 0.3845, 0.8679], ["Sn", 0.1293, 0.4957, 0.1421], ["O", 0.279, 0.7089, 0.363], ["Sn", 0.865, 0.1392, 0.3156], ["O", 0.3697, 0.9056, 0.2761], ["Sn", 0.738, 0.3801, 0.3291], ["Sn", 0.7481, 0.8624, 0.4179], ["O", 0.4884, 0.9754, 0.029], ["O", 0.9473, 0.5043, 0.7349], ["O", 0.2451, 0.9903, 0.0184], ["Sn", 0.6285, 0.614, 0.2124], ["Sc", 0.385, 0.8899, 0.9059], ["Sn", 0.3219, 0.0162, 0.4444], ["Sc", 0.4394, 0.7772, 0.4004], ["O", 0.0333, 0.3792, 0.9232], ["O", 0.4851, 0.0602, 0.5139], ["Sn", 0.3571, 0.0405, 0.1473], ["O", 0.2454, 0.0863, 0.2998], ["Sc", 0.5831, 0.1296, 0.3775], ["Sc", 0.2671, 0.2659, 0.2897], ["Sn", 0.9502, 0.1853, 0.614], ["Sc", 0.2664, 0.7742, 0.1887], ["Sc", 0.1263, 0.5331, 0.7103], ["O", 0.122, 0.4538, 0.5427], ["O", 0.9223, 0.3297, 0.5358], ["O", 0.3879, 0.5899, 0.8125], ["O", 0.088, 0.5405, 0.3242], ["Sc", 0.3788, 0.5986, 0.0021], ["O", 0.834, 0.6849, 0.9056], ["O", 0.2753, 0.1165, 0.5924], ["Sn", 0.2176, 0.5705, 0.4376], ["Sc", 0.7803, 0.7478, 0.7347], ["O", 0.1522, 0.941, 0.4976], ["O", 0.5957, 0.0736, 0.7227], ["O", 0.2498, 0.8136, 0.7893], ["Sc", 0.9789, 0.9171, 0.5964], ["Sc", 0.0687, 0.0014, 0.0553], ["O", 0.0876, 0.6301, 0.8608], ["Sc", 0.7473, 0.056, 0.7968], ["O", 0.1266, 0.8793, 0.195], ["O", 0.3804, 0.0024, 0.7634], ["Sc", 0.2349, 0.9553, 0.6778], ["O", 0.7171, 0.201, 0.234], ["O", 0.0929, 0.2265, 0.7059], ["O", 0.2948, 0.4312, 0.019], ["O", 0.0343, 0.1573, 0.9533], ["Sn", 0.6445, 0.594, 0.5136], ["Sc", 0.3758, 0.7168, 0.6895], ["O", 0.5759, 0.5011, 0.3588], ["O", 0.1525, 0.2603, 0.4311], ["O", 0.3707, 0.7662, 0.0292], ["O", 0.4916, 0.7185, 0.2344], ["O", 0.3233, 0.2044, 0.1158], ["O", 0.7797, 0.4802, 0.4709], ["Sc", 0.5371, 0.9231, 0.646], ["Sc", 0.0627, 0.9588, 0.3386], ["O", 0.402, 0.3061, 0.6134], ["O", 0.713, 0.69, 0.3733], ["O", 0.5397, 0.5485, 0.0638], ["O", 0.6967, 0.7487, 0.1233], ["O", 0.8026, 0.4176, 0.9309], ["Sc", 0.4311, 0.1454, 0.6953], ["O", 0.5221, 0.0667, 0.2237], ["Sc", 0.641, 0.4179, 0.0098], ["Sc", 0.216, 0.2926, 0.588], ["O", 0.3245, 0.4384, 0.3926], ["Sc", 0.5654, 0.8788, 0.1763], ["O", 0.7237, 0.9581, 0.1107], ["Sc", 0.0654, 0.7981, 0.8292], ["O", 0.7254, 0.468, 0.1756], ["O", 0.3373, 0.2207, 0.8508], ["O", 0.0746, 0.9513, 0.7427], ["O", 0.4312, 0.2416, 0.3586], ["Sn", 0.939, 0.5415, 0.9187], ["O", 0.7293, 0.597, 0.6697], ["O", 0.237, 0.4039, 0.7512], ["Sn", 0.4044, 0.2995, 0.9927], ["O", 0.9766, 0.5522, 0.0911], ["O", 0.7445, 0.0391, 0.397], ["O", 0.2382, 0.6194, 0.1235], ["O", 0.3715, 0.8768, 0.5529], ["Sn", 0.8973, 0.266, 0.9163], ["O", 0.7703, 0.1523, 0.9529], ["O", 0.563, 0.2727, 0.0608], ["Sc", 0.824, 0.4317, 0.6487], ["O", 0.8387, 0.2619, 0.7445], ["O", 0.976, 0.1017, 0.4522], ["Sc", 0.1587, 0.2639, 0.8691], ["O", 0.9488, 0.7764, 0.6892], ["O", 0.5855, 0.8852, 0.362], ["O", 0.1305, 0.3472, 0.2155], ["Sn", 0.8048, 0.8323, 0.0083], ["O", 0.9235, 0.8685, 0.4186], ["O", 0.9772, 0.0552, 0.2078], ["Sn", 0.4785, 0.3769, 0.453], ["O", 0.6384, 0.2888, 0.4465]]}, "run_times": ["r²SCAN and HSE06 on the channel's crystal in our DFT code (8 atoms): 46 s on 16 vCPUs (Intel Xeon).", "melt, quench and vibrations of the glass with PET-MAD, 6 runs (108 atoms): 2,103 to 2,204 s each on 4 vCPUs (AMD EPYC).", "r²SCAN relaxation of the glass in our DFT code, 6 runs (108 atoms): 97 to 537 s each on 16 vCPUs (AMD EPYC).", "levels of the glass in our DFT code, once with HSE06 and twice with dielectric-dependent PBE0, 6 runs (108 atoms): 332 to 601 s each on 16 vCPUs (AMD EPYC, Intel Xeon).", "melt and quench of the insulator on the channel with PET-MAD, 10 runs (235 atoms): 562 to 1,365 s each on 16 vCPUs (AMD EPYC, Intel Xeon).", "r²SCAN relaxation of the stack in our DFT code, 10 runs (235 atoms): 255 to 679 s each on 16 vCPUs (AMD EPYC, Intel Xeon)."]}